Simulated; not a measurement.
{"series": "MoI*, on the clean faces of conductors", "what_changes": "the face", "about": "These values are gathered from the members' own records, and the series may have further members that aren't given here. A pair of members is compared in the methods that have both. The methods disagree on it if two put it in opposite orders, each by more than any stated margin, and it's otherwise too close to tell if one is within that margin. Signs are counted likewise. A percentage is null where the mean size is within the margin. Agreement between methods doesn't show that they're right.", "quantities": [{"quantity": "the energy of Mo(solid) + HI(g) → MoI* + 0.5 H2(g), in eV", "methods_and_checks": ["Plane-wave PAW DFT. rev-vdW-DF2 made the structures and vibrations, from starts that learned potentials proposed, and r²SCAN+rVV10, optB88-vdW and RPBE are single points on those structures. optB88-vdW is close kin to rev-vdW-DF2, so their agreement shows little, and RPBE has no dispersion, so it binds large fragments too weakly. A star marks what is adsorbed. Each fragment is alone in its cell on a clean face, where a film that grows is crowded and rough. Energies are electronic, with no zero-point energy unless they say so. Against 9 binding energies of H, O and small molecules on Ru, Rh and Ir, derived from measurements, the mean absolute error was 0.33 eV (29% of the mean size) in rev-vdW-DF2, 0.49 (43%) in r²SCAN+rVV10, 0.33 (29%) in optB88-vdW and 0.29 (25%) in RPBE. In rev-vdW-DF2, all of them were too strong. RPBE's error is mostly that of NH₃ and two alkanes, which it binds too weakly or not at all. In rev-vdW-DF2, 7 differences between them of over 0.2 eV (0.61 on average) were 25% off, and 100% had the right sign. So rev-vdW-DF2 missed our pass mark (0.2 eV and 25%, with differences under 50% off and 85% right in sign). Trends between faces are barely tested. No measured case had a halogen, a precursor or a large ligand, or was on Mo or a compound. In all 26 whole reactions that were checked against tabulated enthalpies (of metal halides, carbonyls and RuO₄), all four methods put the way from the gaseous precursor to the film too far uphill, by a mean 1.6 to 1.9 eV a molecule (47% to 57% of the mean size). Their spread doesn't show this error, and how it's shared among the steps is unknown."], "members": [{"member": "Mo(110)", "note": "In DFT 1 of its 3 starts didn't stay whole, and the lowest of those became Mo* + I*, so this minimum may be a high and short-lived one, whose energy is no guide to how strongly the face binds it.", "rev-vdW-DF2": -1.43, "r²SCAN+rVV10": -1.56, "optB88-vdW": -1.51, "RPBE": -0.97}, {"member": "Mo(111)", "rev-vdW-DF2": -2.34, "r²SCAN+rVV10": -2.58, "optB88-vdW": -2.36, "RPBE": -1.88}, {"member": "Mo(321)", "note": "In DFT 1 of its 5 starts didn't stay whole, and the lowest of those became Mo* + I*, so this minimum may be a high and short-lived one, whose energy is no guide to how strongly the face binds it.", "rev-vdW-DF2": -2.23, "r²SCAN+rVV10": -2.44, "optB88-vdW": -2.27, "RPBE": -1.83}, {"member": "Mo₃Si(110)", "rev-vdW-DF2": -0.97, "r²SCAN+rVV10": -1.02, "optB88-vdW": -1.04, "RPBE": -0.79}, {"member": "Mo₅Si₃(110)", "rev-vdW-DF2": -0.97, "r²SCAN+rVV10": -1.13, "optB88-vdW": -0.98, "RPBE": -0.57}, {"member": "hexagonal MoSi₂(10-11)", "rev-vdW-DF2": -1.13, "r²SCAN+rVV10": -1.35, "optB88-vdW": -1.23, "RPBE": -0.98}, {"member": "tetragonal MoSi₂(110)", "rev-vdW-DF2": -0.45, "r²SCAN+rVV10": -0.49, "optB88-vdW": -0.56, "RPBE": -0.07}, {"member": "tetragonal MoSi₂(112)", "rev-vdW-DF2": -1.62, "r²SCAN+rVV10": -1.82, "optB88-vdW": -1.67, "RPBE": -1.53}, {"member": "β-Mo₂N(001)", "rev-vdW-DF2": -0.52, "r²SCAN+rVV10": -0.63, "optB88-vdW": -0.65, "RPBE": 0.14}], "agreement": {"margin": 0.05, "all methods but RPBE": {"on_each_member's_sign": {"agree": 9, "disagree": 0}, "on_each_pair's_order": {"agree": 35, "disagree": 1}}, "all methods": {"on_each_member's_sign": {"agree": 8, "disagree": 1}, "on_each_pair's_order": {"agree": 32, "disagree": 2, "too_close_to_tell": 2}}, "r²SCAN+rVV10 against rev-vdW-DF2": {"on_each_member's_sign": {"agree": 9, "disagree": 0}, "on_each_pair's_order": {"agree": 35, "disagree": 0, "too_close_to_tell": 1}, "mean_difference": -0.151, "mean_absolute_difference_as_percent_of_the_mean_size": 11.7, "mean_absolute_difference_in_changes_between_members_as_percent_of_their_mean_size": 10.9}, "optB88-vdW against rev-vdW-DF2": {"on_each_member's_sign": {"agree": 9, "disagree": 0}, "on_each_pair's_order": {"agree": 35, "disagree": 0, "too_close_to_tell": 1}, "mean_difference": -0.0678, "mean_absolute_difference_as_percent_of_the_mean_size": 5.2, "mean_absolute_difference_in_changes_between_members_as_percent_of_their_mean_size": 6.2}, "RPBE against rev-vdW-DF2": {"on_each_member's_sign": {"agree": 8, "disagree": 1}, "on_each_pair's_order": {"agree": 32, "disagree": 1, "too_close_to_tell": 3}, "mean_difference": 0.353, "mean_absolute_difference_as_percent_of_the_mean_size": 27.3, "mean_absolute_difference_in_changes_between_members_as_percent_of_their_mean_size": 26.2}}}]}